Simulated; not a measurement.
{"material": "amorphous SiO₂/largely crystalline HfO₂ with an oxide layer of 75% W and 25% Pb", "family": "dipole layers between amorphous silica and largely crystalline hafnia", "design": {"dopant": "Pb", "codopant": "W", "share": 75}, "added_cations_1e14_per_cm2": {"Pb": 1.81, "W": 5.44}, "method": "Learned potentials made this structure. NEP89 quenched the two films, and PET-MAD relaxed them, and then, with every mass set to 25 u, melted the middle of the stack at 5000 K, held it at 3200 K for 4.5 ps, cooled it to 1400 K in 9 ps and then to 100 K, and relaxed it. r²SCAN at 500 eV (PAW, Γ point, dipole correction) then relaxed it for up to 12 steps, towards 0.12 eV/Å. Atoms tagged 0 stayed where the potentials put them, and those tagged 2 moved as one body. The undoped stacks' and crystalline oxides' values were calculated beforehand in the DFT code, with the same PAW files. A threshold shift is the vacuum step of a blank, which is the same stack with a layer of HfO₂, less this stack's.", "check_against_measurements": "This method missed its check: for six elements, differences between mean shifts were 0.32 V off, where 0.25 was allowed and predicting no change gives 0.44. That supports a large change's direction, and not its size. The other quantities are unchecked. No measured shift was compared for Pb. No measured shift was compared for W.", "limits": "There is no silicon channel, gate metal or fixed charge, and the layer was put at the interface by hand. The potentials have no explicit long-range electrostatics. PET-MAD's energies favour large dipoles more than r²SCAN's do, so it probably exaggerates differences between layers. The slab's free faces can set its gap. The melt's height is fixed by an assumed volume for each oxide, which the added thickness mostly repeats.", "note": "This is one small glass. Its step scatters from glass to glass by 0.6 to 1.2 V, depending on the layer, so only the mean of many is a prediction. A state's shares are as the DFT code divides it among the atoms, and another division would give other shares.", "zero_of_the_shifts": "The blank only adds HfO₂ to HfO₂, which should shift nothing, yet its vacuum step lies 0.26 ± 0.05 V from that of the stack with no layer, for an unknown cause. So the zero of these shifts is unsure by about that much, and those from the blank were mostly more negative than the measured ones.", "threshold_shift_of_all_cells_V": {"mean": -0.523, "standard_error": 0.065, "cells": 128, "mean_from_the_stack_with_no_layer": -0.258}, "r2SCAN": {"vacuum_step_hafnia_less_silica_eV": -1.455, "slab_gap_eV": 3.111, "highest_filled_state_shares": {"Si": 0.0, "O": 0.96, "Hf": 0.04, "W": 0.0, "Pb": 0.0}, "lowest_empty_state_shares": {"Si": 0.0, "O": 0.38, "Hf": 0.11, "W": 0.5, "Pb": 0.01}, "threshold_shift_V": -0.637, "largest_force_left_eV_per_angstrom": 0.1, "dopants": {"Pb": {"effective_coordination_number": 3.87, "oxygen_bond_angstrom": 2.399, "share_of_its_oxygens_on_Si": 0.44, "share_of_its_oxygens_on_Hf": 0.44}, "W": {"effective_coordination_number": 4.18, "oxygen_bond_angstrom": 1.803, "share_of_its_oxygens_on_Si": 0.04, "share_of_its_oxygens_on_Hf": 0.78}}, "Si_O_Si_bridges": 45, "oxygens_on_one_Si": 6, "O_O_bonds": 0}, "structure_from_the_learned_potentials": {"cell_angstrom": [10.5, 10.5, 31.0], "elements": "Si O Si Si Si O O O O Si O O Si O O O O O Si O O Si O O Si Si O Si O Si O O O O Si O O Si O Si O O O Si Si O Si Si Si O Si O O O Si O O O O O O O O Si O O O O O Si O O O Hf Hf Hf Hf Hf Hf O Hf O Hf O O O O O Hf Hf O O O O Hf O O O Hf O O O O O Hf O O O O Hf Hf Hf Hf O O O O O O O O Hf O Hf O O O Hf O O O O Hf O O O O Hf O Hf O O Hf O O O W W O O Pb O O O O W O O W O O W O O O Pb W O O O O O", "tags": "1111011000111011111000110010011000100100011110010011110001100100001101111212212111112121222112222111121212112122121122111121122111221122222212221111111111111111111111111111", "positions_angstrom": [[9.698, 8.585, 12.051], [9.129, 10.088, 12.084], [7.047, 7.8, 12.367], [2.368, 7.444, 9.788], [8.864, 7.868, 6.644], [10.218, 2.013, 12.072], [1.807, 6.407, 10.931], [5.533, 2.681, 6.981], [7.373, 4.471, 6.341], [2.384, 2.802, 9.197], [2.826, 10.114, 12.785], [9.309, 3.963, 10.638], [5.35, 5.149, 11.904], [10.433, 10.126, 8.872], [4.702, 10.15, 10.877], [8.725, 1.215, 10.062], [9.671, 8.01, 10.5], [3.265, 1.712, 9.998], [8.259, 7.522, 9.759], [9.747, 3.645, 5.692], [7.304, 3.575, 8.785], [9.928, 2.061, 6.073], [6.2, 6.38, 12.555], [0.567, 8.726, 12.921], [4.35, 5.27, 9.101], [6.373, 3.944, 7.492], [2.521, 8.915, 10.432], [0.784, 9.171, 7.86], [3.167, 4.187, 8.982], [2.17, 5.486, 12.235], [1.143, 4.224, 12.14], [6.188, 0.344, 5.963], [8.029, 0.079, 7.808], [1.421, 7.861, 8.546], [0.172, 3.323, 11.234], [2.064, 2.247, 7.734], [4.922, 0.519, 8.315], [6.194, 2.292, 12.122], [10.311, 8.581, 6.723], [8.949, 4.845, 6.474], [3.718, 6.763, 9.181], [1.85, 6.066, 13.71], [8.634, 7.608, 12.81], [8.528, 4.527, 9.347], [4.673, 0.92, 9.89], [1.906, 10.106, 7.177], [2.13, 1.106, 6.6], [8.932, 1.11, 11.665], [5.07, 1.144, 6.815], [5.334, 5.141, 7.833], [3.573, 9.254, 11.609], [6.429, 8.776, 13.48], [5.732, 1.921, 10.619], [7.999, 5.942, 9.896], [7.746, 10.481, 6.202], [3.649, 1.097, 6.017], [9.071, 6.394, 5.969], [5.368, 5.123, 10.314], [7.621, 1.643, 12.416], [9.815, 1.931, 7.702], [0.899, 1.515, 5.602], [4.034, 7.861, 12.212], [9.45, 4.824, 8.031], [9.256, 0.728, 8.64], [8.181, 7.773, 8.129], [7.981, 8.925, 5.762], [3.749, 5.037, 12.254], [4.904, 4.684, 14.626], [8.751, 1.072, 5.485], [1.676, 9.578, 13.793], [7.111, 8.171, 10.752], [0.984, 2.93, 9.916], [6.307, 2.822, 16.085], [6.956, 9.068, 25.086], [7.049, 4.028, 18.32], [8.706, 6.483, 23.987], [5.203, 1.232, 23.984], [3.476, 7.511, 21.362], [5.204, 6.481, 23.988], [5.54, 5.066, 17.492], [8.83, 1.904, 20.214], [5.469, 7.75, 17.292], [0.159, 9.178, 18.361], [8.501, 5.041, 17.305], [1.702, 10.362, 25.455], [10.191, 8.498, 20.289], [10.459, 5.075, 23.508], [3.295, 4.465, 18.59], [10.455, 9.07, 25.087], [1.704, 6.482, 23.991], [10.451, 10.324, 23.503], [8.878, 7.788, 18.06], [0.815, 5.042, 16.784], [3.452, 10.319, 23.5], [10.455, 3.818, 25.088], [6.956, 2.345, 23.697], [1.702, 2.668, 25.512], [10.152, 5.79, 19.403], [6.638, 5.026, 21.392], [8.764, 0.692, 21.837], [7.165, 0.719, 19.741], [8.706, 7.919, 25.514], [8.716, 6.002, 21.731], [5.204, 10.36, 25.457], [6.557, 10.164, 21.358], [10.456, 7.6, 23.696], [7.018, 5.846, 19.562], [1.753, 10.144, 17.774], [8.702, 10.361, 25.461], [3.489, 0.209, 21.267], [8.706, 1.232, 23.986], [3.455, 9.068, 25.085], [0.249, 10.126, 21.415], [1.704, 7.922, 25.515], [5.188, 1.136, 21.915], [9.98, 3.3, 21.007], [6.956, 10.318, 23.501], [3.454, 7.594, 23.699], [5.205, 6.387, 21.875], [0.946, 7.488, 17.652], [1.718, 6.497, 21.868], [2.301, 0.89, 16.389], [10.454, 2.352, 23.694], [8.532, 7.244, 20.022], [10.282, 0.517, 19.628], [6.955, 7.595, 23.697], [8.701, 5.11, 25.458], [1.464, 6.772, 15.487], [2.011, 4.051, 21.018], [4.262, 0.52, 17.024], [5.204, 2.668, 25.511], [3.451, 5.067, 23.505], [0.191, 5.068, 21.329], [6.911, 0.015, 17.208], [6.952, 5.069, 23.503], [3.454, 2.345, 23.697], [5.202, 5.109, 25.461], [3.453, 3.816, 25.088], [8.706, 2.669, 25.514], [1.702, 1.234, 23.983], [7.412, 8.481, 20.909], [5.205, 7.919, 25.511], [6.955, 3.816, 25.086], [1.704, 5.111, 25.467], [3.205, 6.396, 16.519], [1.665, 0.99, 21.885], [3.406, 3.535, 20.065], [4.979, 2.996, 14.954], [8.578, 2.447, 18.077], [2.24, 8.517, 14.903], [4.682, 7.528, 14.243], [4.755, 9.046, 21.66], [3.205, 1.769, 19.817], [1.327, 0.335, 14.754], [9.563, 10.201, 16.88], [10.028, 6.036, 17.46], [7.436, 3.474, 20.256], [5.211, 1.932, 13.415], [4.426, 6.438, 17.808], [0.686, 2.097, 16.857], [6.27, 3.888, 12.308], [9.493, 1.527, 16.761], [4.92, 3.958, 20.93], [2.168, 9.131, 21.032], [8.896, 1.947, 15.234], [7.662, 8.59, 16.109], [5.616, 0.708, 18.226], [3.822, 6.98, 19.44], [9.927, 6.911, 15.761], [5.611, 2.494, 18.515], [3.384, 2.545, 15.652], [4.875, 10.226, 19.555]]}, "structure_after_r2SCAN": {"cell_angstrom": [10.5, 10.5, 31.0], "elements": "Si O Si Si Si O O O O Si O O Si O O O O O Si O O Si O O Si Si O Si O Si O O O O Si O O Si O Si O O O Si Si O Si Si Si O Si O O O Si O O O O O O O O Si O O O O O Si O O O Hf Hf Hf Hf Hf Hf O Hf O Hf O O O O O Hf Hf O O O O Hf O O O Hf O O O O O Hf O O O O Hf Hf Hf Hf O O O O O O O O Hf O Hf O O O Hf O O O O Hf O O O O Hf O Hf O O Hf O O O W W O O Pb O O O O W O O W O O W O O O Pb W O O O O O", "tags": "1111011000111011111000110010011000100100011110010011110001100100001101111212212111112121222112222111121212112122121122111121122111221122222212221111111111111111111111111111", "positions_angstrom": [[9.604, 8.561, 12.034], [9.066, 10.072, 12.085], [6.938, 7.77, 12.331], [2.351, 7.421, 9.78], [8.864, 7.868, 6.644], [10.212, 1.972, 12.06], [1.765, 6.35, 10.873], [5.533, 2.681, 6.981], [7.373, 4.471, 6.341], [2.384, 2.802, 9.197], [2.779, 9.984, 12.858], [9.297, 3.939, 10.632], [5.294, 5.105, 11.908], [10.433, 10.126, 8.872], [4.626, 10.125, 10.882], [8.711, 1.205, 10.061], [9.599, 8.001, 10.49], [3.26, 1.713, 10.004], [8.204, 7.5, 9.743], [9.747, 3.645, 5.692], [7.304, 3.575, 8.785], [9.928, 2.061, 6.073], [6.136, 6.331, 12.576], [0.479, 8.642, 12.891], [4.35, 5.27, 9.101], [6.373, 3.944, 7.492], [2.45, 8.885, 10.46], [0.784, 9.171, 7.86], [3.167, 4.187, 8.982], [2.122, 5.45, 12.188], [1.114, 4.179, 12.133], [6.188, 0.344, 5.963], [8.029, 0.079, 7.808], [1.421, 7.861, 8.546], [0.154, 3.283, 11.22], [2.064, 2.247, 7.734], [4.922, 0.519, 8.315], [6.16, 2.244, 12.134], [10.311, 8.581, 6.723], [8.949, 4.845, 6.474], [3.718, 6.763, 9.181], [1.776, 6.074, 13.63], [8.524, 7.603, 12.795], [8.527, 4.518, 9.341], [4.651, 0.896, 9.89], [1.906, 10.106, 7.177], [2.13, 1.106, 6.6], [8.906, 1.097, 11.664], [5.07, 1.144, 6.815], [5.334, 5.141, 7.833], [3.518, 9.21, 11.618], [6.299, 8.757, 13.416], [5.729, 1.867, 10.626], [7.979, 5.921, 9.898], [7.746, 10.481, 6.202], [3.649, 1.097, 6.017], [9.071, 6.394, 5.969], [5.358, 5.095, 10.321], [7.613, 1.661, 12.423], [9.815, 1.931, 7.702], [0.899, 1.515, 5.602], [3.994, 7.794, 12.159], [9.45, 4.824, 8.031], [9.256, 0.728, 8.64], [8.181, 7.773, 8.129], [7.981, 8.925, 5.762], [3.694, 4.999, 12.225], [4.659, 4.465, 14.62], [8.751, 1.072, 5.485], [1.562, 9.464, 13.8], [7.022, 8.125, 10.716], [0.978, 2.914, 9.906], [6.261, 2.702, 16.04], [6.561, 8.558, 24.912], [6.749, 3.573, 18.072], [8.311, 5.974, 23.813], [4.809, 0.722, 23.81], [3.083, 7.029, 21.215], [4.809, 5.971, 23.814], [5.224, 4.681, 17.38], [8.461, 1.462, 20.063], [5.234, 7.411, 17.319], [-0.098, 8.768, 18.261], [8.27, 4.613, 17.131], [1.308, 9.853, 25.281], [9.824, 8.056, 20.154], [10.064, 4.565, 23.334], [2.94, 3.911, 18.27], [10.06, 8.56, 24.913], [1.309, 5.972, 23.817], [10.056, 9.814, 23.328], [8.626, 7.364, 17.904], [0.573, 4.704, 16.572], [3.058, 9.809, 23.326], [10.06, 3.308, 24.914], [6.561, 1.835, 23.522], [1.307, 2.158, 25.338], [9.854, 5.363, 19.225], [6.257, 4.566, 21.18], [8.398, 0.23, 21.673], [6.818, 0.239, 19.59], [8.311, 7.409, 25.34], [8.348, 5.543, 21.546], [4.809, 9.85, 25.283], [6.143, 9.662, 21.181], [10.061, 7.091, 23.522], [6.684, 5.408, 19.379], [1.478, 9.778, 17.689], [8.308, 9.851, 25.287], [3.107, -0.272, 21.046], [8.311, 0.723, 23.812], [3.06, 8.558, 24.911], [-0.148, 9.679, 21.264], [1.31, 7.412, 25.341], [4.788, 0.653, 21.736], [9.602, 2.837, 20.879], [6.562, 9.808, 23.327], [3.059, 7.084, 23.525], [4.816, 5.899, 21.7], [0.721, 7.107, 17.537], [1.326, 6.019, 21.708], [2.126, 0.596, 16.419], [10.059, 1.842, 23.52], [8.184, 6.792, 19.848], [9.918, 0.08, 19.467], [6.561, 7.085, 23.523], [8.307, 4.6, 25.284], [1.254, 6.622, 15.426], [1.621, 3.628, 20.698], [4.038, -0.018, 16.86], [4.81, 2.158, 25.337], [3.056, 4.557, 23.331], [-0.178, 4.605, 21.149], [6.692, -0.41, 17.045], [6.557, 4.559, 23.329], [3.059, 1.835, 23.523], [4.808, 4.6, 25.287], [3.058, 3.307, 24.914], [8.311, 2.159, 25.34], [1.307, 0.724, 23.809], [7.033, 8.001, 20.731], [4.81, 7.41, 25.337], [6.56, 3.306, 24.912], [1.31, 4.601, 25.293], [3.002, 6.119, 16.349], [1.297, 0.509, 21.706], [3.028, 3.064, 19.78], [4.858, 2.796, 14.956], [8.306, 1.986, 17.938], [2.052, 8.406, 14.952], [4.544, 7.528, 14.225], [4.36, 8.56, 21.502], [2.843, 1.279, 19.565], [1.155, 0.222, 14.728], [9.361, 9.777, 16.711], [9.77, 5.632, 17.29], [7.07, 3.015, 20.037], [5.166, 1.804, 13.393], [4.171, 6.091, 17.691], [0.479, 1.778, 16.902], [6.178, 3.835, 12.346], [9.329, 1.125, 16.67], [4.542, 3.532, 20.629], [1.788, 8.656, 20.805], [8.78, 1.592, 15.143], [7.572, 8.228, 15.913], [5.379, 0.205, 18.089], [3.437, 6.454, 19.309], [9.694, 6.61, 15.627], [5.321, 1.99, 18.292], [3.334, 2.222, 15.701], [4.566, 9.729, 19.413]]}, "run_times": ["melt and quench of 2 cells with the learned potential PET-MAD, 64 runs (172 atoms): 2,232 to 5,396 s each on 4 vCPUs (AMD EPYC, Intel Xeon).", "r²SCAN relaxation, 128 runs (172 atoms): 120 to 1,000 s each on 16 vCPUs (AMD EPYC, Intel Xeon).", "HSE06 single point, 4 runs (172 atoms): 479 to 562 s each on 16 vCPUs (AMD EPYC)."]}